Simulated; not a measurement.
{"formula": "CaAlAs", "space_group": "Pnma", "property": "electric field gradients and quadrupole couplings", "method": {"name": "r²SCAN", "program": "dft", "known_error": "In our tests on 74 crystals, 83 quadrupole couplings of various elements lay typically 10% from the measured ones, and within 25% four times in five, though small ones can be far off."}, "notes": ["The gradients are for atoms at rest. Vzz is the tensor's principal value of largest size. A coupling is the size of eQVzz/h, for the isotope's tabulated quadrupole moment Q (Stone, IAEA, INDC(NDS)-0833, 2021)."], "caution": "Some of these results are doubtful; see the notes after them.", "values": {"sites": {"Ca": {"Vzz_1e21_V_per_m2": 1.21, "asymmetry": 0.09, "isotope": "43Ca", "quadrupole_coupling_size_MHz": 1.2, "highest_NQR_line_MHz": 0.256}, "Al": {"Vzz_1e21_V_per_m2": 2.8, "asymmetry": 0.52, "isotope": "27Al", "quadrupole_coupling_size_MHz": 9.94, "highest_NQR_line_MHz": 2.84}, "As": {"Vzz_1e21_V_per_m2": 11.4, "asymmetry": 0.19, "Vzz_axis": "at 13° to its shortest bond (to Al)", "isotope": "75As", "quadrupole_coupling_size_MHz": 85.5, "highest_NQR_line_MHz": 43.0}}}, "structure": {"cell": {"a": 7.236, "b": 4.535, "c": 8.674}, "sites": [["Ca", "4c", 0.1296, 0.25, 0.1684], ["Al", "4c", 0.49, 0.25, 0.9235], ["As", "4c", 0.158, 0.25, 0.8268]], "relaxed_in": "r²SCAN", "starting_structure": "a calculated one from the Alexandria database"}, "ground_state": {"method": "r²SCAN", "program": "dft", "energy_above_hull_meV_per_atom": 84, "magnetic_order": "none"}, "notes_on_the_results": {"notes": ["By Löwdin's projections, As's p orbital along the axis of Vzz holds 1.17 electrons, and the two across it 1.45 each on average. These counts move charge from anions to cations, so they compare only between sites with like neighbours, and to about 0.03 electron. In our tests such counts followed large changes of a gradient, but not always those of about 10%.", "At Ca and Al, a coarser mesh of k-points may change the gradient by up to a quarter, or by 0.04 × 10²¹ V/m² where it is small.", "The remaining notes are on the crystal's structure and ground state.", "The ground state's bands, in r²SCAN, touch or overlap only slightly, and that functional can close a real gap."]}, "run_times": {"this_property": ["r²SCAN single point with electric field gradients, 2 runs (12 atoms): 10 s (320 k-points) and 12 s (672 k-points) on 16 vCPUs (Intel Xeon).", "r²SCAN single point (12 atoms, 320 k-points): 10 s on 16 vCPUs (Intel Xeon).", "Together these used 8.5 vCPU-minutes."]}}